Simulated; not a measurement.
{"formula": "AgAsP2Se6", "space_group": "R-3", "property": "relaxed structure and formation energy", "method": {"name": "r²SCAN+rVV10", "program": "dft", "known_error": "On layered crystals in our tests, it missed measured formation enthalpies by 0.08 eV per atom and volumes by 1.9% on average. Its competing phases and elements may have used one too. Put on one zero, their energies agreed within 0.13 meV per atom in nine of ten, but about one magnetic run in fifty ended in another state."}, "notes": ["A learned potential took the relaxation's first steps, and DFT finished it. No distortion of lower symmetry was looked for, except any that an order of spins or orbitals brings, so the crystal may be unstable against one.", "The hull is built from a list of measured and predicted phases of these elements, in the same method. Most of those were relaxed by a learned potential and then loosely by DFT, which in a few left the potential's cell as it was.", "In our tests the cohesive energies of 22 transition metals missed by 0.4 eV per atom on average, and a compound carries its elements' errors in proportion.", "A label such as P1 counts that element's sites, in the structure's order.", "Our list of phases has no other structure of this formula, so none was compared.", "r²SCAN+rVV10 puts Cu's and Ag's filled d levels too high, so such a compound's gap is typically 0.6 to 1.1 eV too narrow, and can close."], "values": {"formation_energy_eV_per_atom": -0.135, "energy_above_hull_meV_per_atom": 0, "cohesive_energy_eV_per_atom": 3.09, "band_gap_eV": 1.46, "gap_is_direct": false, "least_direct_gap_eV": 1.53, "density_g_per_cm3": 4.9, "volume_Å3_per_atom": 24.35, "magnetic_order": "none", "dimensions_of_bonding": 2, "is_polar": false, "nearest_neighbours_Å": {"P–Se": 2.2, "As–Se": 2.72, "Ag–Se": 2.84}, "neighbours": {"Ag": "6 Se (3 at 2.84 and 3 at 2.87 Å) [AgSe₆ octahedron, angles 84 to 94°]", "As": "6 Se (3 at 2.72 and 3 at 2.73 Å) [AsSe₆ octahedron, angles 82 to 99°]", "P1": "3 Se at 2.20 Å and 1 P at 2.24 Å", "P2": "3 Se at 2.20 Å and 1 P at 2.24 Å", "Se1": "1 P at 2.20 Å, 1 As at 2.72 Å and 1 Ag at 2.84 Å", "Se2": "1 P at 2.20 Å, 1 As at 2.73 Å and 1 Ag at 2.87 Å"}, "lowest_mixture_of_other_formulas": [{"formula": "Ag2PSe3", "space_group": "P2_12_12_1", "share_of_atoms": 0.3, "formation_energy_eV_per_atom": -0.162, "structure_is_from": "the Materials Project"}, {"formula": "P2Se3", "space_group": "P2_1/c", "share_of_atoms": 0.281, "formation_energy_eV_per_atom": -0.069, "structure_is_by_analogy": true}, {"formula": "As2Se3", "space_group": "P2_1/c", "share_of_atoms": 0.25, "formation_energy_eV_per_atom": -0.137, "structure_is_from": "the Materials Project"}, {"formula": "P2Se7", "space_group": "P-1", "share_of_atoms": 0.169, "formation_energy_eV_per_atom": -0.041, "structure_is_by_analogy": true}], "energy_above_that_mixture_meV_per_atom": -26}, "structure": {"cell": {"a": 6.45, "c": 40.553}, "sites": [["Ag", "6c", 0, 0, 0.0857], ["As", "6c", 0, 0, 0.4168], ["P", "6c", 0, 0, 0.2222], ["P", "6c", 0, 0, 0.2773], ["Se", "18f", 0.0029, 0.3559, 0.1271], ["Se", "18f", -0.0009, 0.6547, 0.0409]], "relaxed_in": "r²SCAN+rVV10", "before_relaxation": {"source": "a guess, made by putting other elements into another crystal's structure, and relaxing or resizing it with learned potentials", "space_group": "R-3", "cell": {"a": 6.481, "c": 42.628}, "sites": [["Ag", "6c", 0, 0, 0.0843], ["As", "6c", 0, 0, 0.4175], ["P", "6c", 0, 0, 0.223], ["P", "6c", 0, 0, 0.2756], ["Se", "18f", 0.0014, 0.3537, 0.1253], ["Se", "18f", 0.0017, 0.6484, 0.0431]]}}, "notes_on_the_results": {"notes": ["Through its 6 Se, Ag shares edges with 3 As, and corners with 6 P. Through its 6 Se, As shares edges with 3 Ag, and corners with 6 P. Through its 3 Se, each P shares corners with 3 Ag and 3 As.", "The strongest bonds, judged by their lengths, form layers, and the shortest contact between those is Se–Se at 3.82 Å.", "The formation energy is relative to fcc Ag, grey As, black P (measured enthalpies usually start from red P or else from white P, which lies higher) and trigonal Se.", "No moments survive from a start with parallel spins.", "The band gap is indirect, from Γ to a point near k = (0.3, 0.3, 0). The least direct gap lies at Γ. Here k is in the reciprocal axes of the conventional cell."]}, "run_times": {"relaxation_and_ground_state": ["The learned potential PET-MAD, first guess at the structure, which DFT may not use (20 atoms): 14 s on 4 vCPUs (Intel Xeon).", "r²SCAN+rVV10 single point (20 atoms, 25 k-points, spin-polarised): 10 s on 16 vCPUs (AMD EPYC).", "r²SCAN+rVV10 relaxation, 2 runs (20 atoms): 8 s (98 k-points, 2 steps) and 15 s (25 k-points, 8 steps) on 16 vCPUs (AMD EPYC).", "r²SCAN+rVV10 single point with band energies, 3 runs (20 atoms, 25 k-points): from 10 s (bands at 19 k-points) to 19 s (bands at 42 k-points) on 16 vCPUs (AMD EPYC), summing to 44 s.", "Together these used 21 vCPU-minutes."]}}